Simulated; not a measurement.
{"material": "LaRuGe3", "space_group": "I4mm (107)", "method": "Plane-wave PAW DFT in our DFT code, on a perfect, fully ordered crystal, which may really be disordered, or stable only at another pressure or temperature. The main method, r²SCAN, relaxed it at 0 K within its space group, and searched its primitive cell for a lower electronic or magnetic state. Its Fermi surface is in r²SCAN, PBEsol, LAK (the meta-GGA of Lebeda, Aschebrock and Kümmel), HSE06 and r²SCAN with spin–orbit coupling, all from that structure and any moments, with no further search. Spin–orbit coupling is left out unless it's named. The interpolated bands were cut into sheets at a row of energies, for a thermal mean at 295 K, and Chambers's formula was summed over the electrons' semiclassical orbits on them, without magnetic breakdown. Except in any section on phonons, the scattering isn't calculated. Every state is assumed to have either the same mean free path λ or the same relaxation time, whose size then cancels from the weak-field Hall coefficient.", "definitions": "The Hall tensor R is that of E = (R B) × J, and is negative for electrons. Its mean is a third of its trace. The Hall density is 1/|eR|, from that mean, and counts the carriers only for a single round pocket. ρλ is the resistivity times an equal path, and its mean is that of the mean conductivity. The Hall mobility is the size of the mean R over the mean resistivity, so in an anisotropic metal it mixes directions. It's left out where the anisotropy is extreme, or puts it above the mobility for every choice of axes. The ballistic conductance is per area of the named plane. x lies along a, y in the plane of a and b, and z at right angles to both.", "tests": "Our tests, as shares of a Hall tensor's largest component (or of 0.5e-10 m³/C, if that is more), for assumed scattering: in the main method, finer meshes and sheets moved about 4,000 metals' tensors at 0 K by a median 0.3%, about one in 100 by over 10%, and the worst by 56%. Our own sum over the triangles stands in for the orbits where the usual sheets failed, where ρλ differs over tenfold between directions, or where the tensors at 0 and 295 K lie very far apart. In PBEsol, VASP with BoltzTraP2 repeated 131 cells of up to 8 atoms within a median 2.5% for equal paths and 5% for equal times, though a tenth were over about 20% off, and the worst 73%. The finer settings moved the mean transverse magnetoresistance at 100 T nm by a median 0.3% of itself and up to 20%, where it's over 0.001%. HSE06's k-mesh is twice as coarse as the others', and neither it nor the phonons' meshes were tested.", "lab_check": "Our Hall coefficients missed their lab check, which was fixed beforehand for equal paths. In 15 nonmagnetic compounds at room temperature, two of them silicides and none an aluminide, the main method's differed from the measured ones by a median 59%, with one sign wrong, and 5 of 14 elements' signs were wrong too. For equal times the compounds' differed by 57%, with no sign wrong. With the phonons' own scattering they differed by 39%, with no sign wrong, in the 14 that gave a value. Most of the measurements are of films or were read off figures, and three doubtful ones were left out. Other studies of three of our worst misses, which we looked for only afterwards, differ from those used by up to tenfold and lie nearer to ours, so these figures may overstate our errors up to twofold.", "series": ["Crystals in I4mm with 1+2 Ge, 1 La and 1 X in the primitive cell: Hall coefficients"], "doubts": ["Some of these results are doubtful; see the notes after them."], "with_the_phonons'_scattering": "Its phonons weren't calculated, so its stability is unchecked too.", "Hall_coefficient_at_295_K_for_assumed_scattering_1e-10_m3_C": {"r²SCAN": {"equal_mean_free_paths": {"field along a": 0.014, "field along c": 1.8, "mean": 0.608}, "equal_relaxation_times": {"field along a": 2.15, "field along c": 3.81, "mean": 2.71}}, "PBEsol": {"equal_mean_free_paths": {"field along a": 0.027, "field along c": 1.8, "mean": 0.618}, "equal_relaxation_times": {"field along a": 2.09, "field along c": 3.99, "mean": 2.72}}, "LAK": {"equal_mean_free_paths": {"field along a": -0.025, "field along c": 1.62, "mean": 0.522}, "equal_relaxation_times": {"field along a": 1.92, "field along c": 3.49, "mean": 2.44}}, "HSE06": {"equal_mean_free_paths": {"field along a": 0.223, "field along c": 2.0, "mean": 0.817}, "equal_relaxation_times": {"field along a": 1.83, "field along c": 3.73, "mean": 2.46}}, "r²SCAN with spin–orbit coupling": {"equal_mean_free_paths": {"field along a": 0.124, "field along c": 1.79, "mean": 0.68}, "equal_relaxation_times": {"field along a": 2.31, "field along c": 3.59, "mean": 2.74}}}, "its_mean_for_equal_paths": {"sign": "All 5 methods with a value have it positive, though they share that assumption.", "range_across_methods_1e-10_m3_C": 0.295, "as_percent_of_their_mean_size": 45.0}, "from_that_mean": {"r²SCAN": {"sign": "as of holes", "Hall_density_1e22_per_cm3": 10.3, "Hall_density_per_atom": 2.05, "Hall_mobility_for_each_nm_of_path_cm2_V_s": 0.33}, "PBEsol": {"sign": "as of holes", "Hall_density_1e22_per_cm3": 10.1, "Hall_density_per_atom": 2.02, "Hall_mobility_for_each_nm_of_path_cm2_V_s": 0.335}, "LAK": {"sign": "as of holes", "Hall_density_1e22_per_cm3": 12.0, "Hall_density_per_atom": 2.39, "Hall_mobility_for_each_nm_of_path_cm2_V_s": 0.286}, "HSE06": {"sign": "as of holes", "Hall_density_1e22_per_cm3": 7.64, "Hall_density_per_atom": 1.52, "Hall_mobility_for_each_nm_of_path_cm2_V_s": 0.43}, "r²SCAN with spin–orbit coupling": {"sign": "as of holes", "Hall_density_1e22_per_cm3": 9.17, "Hall_density_per_atom": 1.83, "Hall_mobility_for_each_nm_of_path_cm2_V_s": 0.368}}, "by_band_in_r²SCAN_for_equal_paths": {"about": "The bands near the Fermi level, upwards in energy, but for those with next to no part. Two that a screw axis sticks together on a face of the zone count as one.", "bands": [{"percent_of_the_conductivity": 21.5, "part_of_the_mean_Hall_coefficient_1e-10_m3_C": 1.66}, {"percent_of_the_conductivity": 68.0, "part_of_the_mean_Hall_coefficient_1e-10_m3_C": 1.32}, {"percent_of_the_conductivity": 10.4, "part_of_the_mean_Hall_coefficient_1e-10_m3_C": -2.37}]}, "magnetoresistance": {"about": "The rise of the resistivity in a field, in % and to no finer than 0.001, for equal paths. It depends only on the field times the path. A mean is over fields and currents along x, y and z. These values have no lab check.", "transverse_mean": {"r²SCAN": {"100 T nm": 0.5, "1000 T nm": 25.0}, "PBEsol": {"100 T nm": 0.52, "1000 T nm": 26.0}, "LAK": {"100 T nm": 0.49, "1000 T nm": 25.0}, "HSE06": {"100 T nm": 0.48, "1000 T nm": 24.0}, "r²SCAN with spin–orbit coupling": {"100 T nm": 0.51, "1000 T nm": 25.0}}, "longitudinal_mean": {"r²SCAN": {"100 T nm": 0.15, "1000 T nm": 6.5}, "PBEsol": {"100 T nm": 0.16, "1000 T nm": 7.0}, "LAK": {"100 T nm": 0.15, "1000 T nm": 6.6}, "HSE06": {"100 T nm": 0.16, "1000 T nm": 6.9}, "r²SCAN with spin–orbit coupling": {"100 T nm": 0.16, "1000 T nm": 6.6}}, "in_r²SCAN_at_100_T_nm": {"field along x": {"current along x": 0.19, "current along y": 0.69, "current along z": 0.53}, "field along y": {"current along x": 0.69, "current along y": 0.19, "current along z": 0.53}, "field along z": {"current along x": 0.28, "current along y": 0.28, "current along z": 0.073}}}, "Fermi_surface": {"r²SCAN": {"rho_lambda_1e-16_ohm_m2": {"along a": 23.7, "along c": 12.8, "mean": 18.4}, "mean_speed_1e5_m_s": 5.91, "ballistic_conductance_1e15_S_m2": {"(001)": 0.503, "(100)": 0.343, "(110)": 0.334, "(101)": 0.383, "(111)": 0.359}}, "PBEsol": {"rho_lambda_1e-16_ohm_m2": {"along a": 23.7, "along c": 12.8, "mean": 18.5}, "mean_speed_1e5_m_s": 5.56, "ballistic_conductance_1e15_S_m2": {"(001)": 0.501, "(100)": 0.342, "(110)": 0.336, "(101)": 0.381, "(111)": 0.359}}, "LAK": {"rho_lambda_1e-16_ohm_m2": {"along a": 23.5, "along c": 12.7, "mean": 18.3}, "mean_speed_1e5_m_s": 6.1, "ballistic_conductance_1e15_S_m2": {"(001)": 0.506, "(100)": 0.346, "(110)": 0.335, "(101)": 0.386, "(111)": 0.361}}, "HSE06": {"rho_lambda_1e-16_ohm_m2": {"along a": 24.2, "along c": 13.3, "mean": 19.0}, "mean_speed_1e5_m_s": 6.98, "ballistic_conductance_1e15_S_m2": {"(001)": 0.485, "(100)": 0.337, "(110)": 0.324, "(101)": 0.373, "(111)": 0.348}}, "r²SCAN with spin–orbit coupling": {"rho_lambda_1e-16_ohm_m2": {"along a": 23.8, "along c": 12.7, "mean": 18.5}, "mean_speed_1e5_m_s": 5.86, "ballistic_conductance_1e15_S_m2": {"(001)": 0.502, "(100)": 0.34, "(110)": 0.333, "(101)": 0.381, "(111)": 0.357}}}, "at_0_K": {"Hall_coefficient_1e-10_m3_C": {"r²SCAN": {"equal_mean_free_paths": {"field along a": -0.288, "field along c": 1.72, "mean": 0.382}, "equal_relaxation_times": {"field along a": 2.1, "field along c": 3.82, "mean": 2.67}}}, "largest_change_of_a_component_with_finer_meshes_and_sheets_in_r²SCAN": {"equal_mean_free_paths": {"1e-10_m3_C": 0.001, "percent_of_the_largest_component": 0.1}, "equal_relaxation_times": {"1e-10_m3_C": 0.001, "percent_of_the_largest_component": 0.0}}}, "copper_calculated_likewise": {"Hall_coefficient_at_295_K_1e-10_m3_C": {"with_the_phonons'_scattering": {"r²SCAN": -0.399, "PBEsol": -0.389, "RPBE": -0.477}, "equal_mean_free_paths": {"r²SCAN": -0.357, "PBEsol": -0.358, "LAK": -0.35, "HSE06": -0.375}, "equal_relaxation_times": {"r²SCAN": -0.452, "PBEsol": -0.453, "LAK": -0.444, "HSE06": -0.472}}, "transverse_magnetoresistance_at_100_T_nm_percent": {"r²SCAN": 0.027, "PBEsol": 0.027, "LAK": 0.027, "HSE06": 0.028}}, "structure_in_r²SCAN": {"conventional_cell": {"lengths_A": [4.4344, 4.4344, 10.1485], "angles_deg": [90.0, 90.0, 90.0]}, "primitive_vectors_A": [[-2.2172, 2.2172, 5.0743], [2.2172, -2.2172, 5.0743], [2.2172, 2.2172, -5.0743]], "fractional_sites": [["La", 0.0001, 0.0001, 0.0], ["Ru", 0.3394, 0.3394, 0.0], ["Ge", 0.5732, 0.5732, 0.0], ["Ge", 0.7393, 0.2393, 0.5], ["Ge", 0.2393, 0.7393, 0.5]]}, "notes_on_the_results": {"doubts": ["In r²SCAN its bands' parts of the mean Hall coefficient for equal paths nearly cancel, so unequal scattering could change even its sign."]}, "run_times": ["r²SCAN relaxation of the crystal, with a search for lower electronic states, in our DFT code (5 atoms): 326 s on 32 vCPUs (AMD EPYC).", "r²SCAN Fermi sheets at 295 K, with their orbits in a magnetic field, in our DFT code (5 atoms): 37 s on 16 vCPUs (AMD EPYC).", "r²SCAN Fermi sheets at 0 K, with their orbits in a magnetic field, in our DFT code, 2 runs (5 atoms): 68 to 130 s each on 16 vCPUs (Intel Xeon).", "PBEsol Fermi sheets at 295 K, with their orbits in a magnetic field, in our DFT code (5 atoms): 40 s on 16 vCPUs (Intel Xeon).", "LAK Fermi sheets at 295 K, with their orbits in a magnetic field, in our DFT code (5 atoms): 42 s on 16 vCPUs (AMD EPYC).", "HSE06 Fermi sheets at 295 K, with their orbits in a magnetic field, in our DFT code (5 atoms): 93 s on 16 vCPUs (AMD EPYC).", "r²SCAN with spin–orbit coupling Fermi sheets at 295 K, with their orbits in a magnetic field, in our DFT code (5 atoms): 99 s on 16 vCPUs (AMD EPYC)."]}